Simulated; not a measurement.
{"formula": "Zr3IrAl3Si2", "space_group": "P-62m", "property": "electric field gradients and quadrupole couplings", "method": {"name": "r²SCAN", "program": "dft", "known_error": "These runs use's own PAW data, which differ from the ground state's."}, "notes": ["The gradients are for atoms at rest. Vzz is the tensor's principal value of largest size. A coupling is the size of eQVzz/h, for the isotope's tabulated quadrupole moment Q (Stone, IAEA, INDC(NDS)-0833, 2021).", "Spin–orbit coupling is left out, which can move the gradients at and beside Ir. In our tests it moved some heavy elements' by next to nothing, and Bi's in Bi₂Se₃ by over half."], "caution": "Some of these results are doubtful; see the notes after them.", "structure": {"cell": {"a": 6.625, "c": 4.001}, "sites": [["Zr", "3f", 0.4253, 0, 0], ["Ir", "1a", 0, 0, 0], ["Al", "3g", 0.7604, 0, 0.5], ["Si", "2d", "1/3", "2/3", 0.5]], "relaxed_in": "r²SCAN", "starting_structure": "a calculated one from the Alexandria database"}, "values": {"sites": {"Zr": {"Vzz_1e21_V_per_m2": 4.33, "asymmetry": 0.5, "isotope": "91Zr", "quadrupole_coupling_size_MHz": 18.4, "highest_NQR_line_MHz": 5.29}, "Ir": {"Vzz_1e21_V_per_m2": -0.9, "asymmetry": 0.0, "Vzz_axis": "along c", "isotope": "191Ir", "quadrupole_coupling_size_MHz": 17.8, "highest_NQR_line_MHz": 8.88}, "Al": {"Vzz_1e21_V_per_m2": -2.25, "asymmetry": 0.59, "isotope": "27Al", "quadrupole_coupling_size_MHz": 7.97, "highest_NQR_line_MHz": 2.26}, "Si": {"Vzz_1e21_V_per_m2": -2.69, "asymmetry": 0.0}}}, "ground_state": {"method": "r²SCAN", "program": "dft", "energy_above_hull_meV_per_atom": 79, "magnetic_order": "none"}, "notes_on_the_results": {"notes": ["At Ir, a coarser mesh of k-points changes the gradient by 22%.", "By Löwdin's projections in the DFT code, Ir's d orbitals hold 8.16 electrons, and dxy + dx²−y² − (dxz + dyz)/2 − dz² is −0.01, with z along the axis of Vzz. These counts move charge from anions to cations, so they compare only between sites with like neighbours, and to about 0.03 electron. A positive imbalance makes Vzz more positive, but uneven p orbitals, which aren't counted, often outweigh it.", "The gradient at Ir is less sure than the known error says.", "At Zr, Al and Si, a coarser mesh of k-points may change the gradient by up to a quarter, or by 0.04 × 10²¹ V/m² where it is small."]}, "run_times": {"this_property": ["r²SCAN single point with electric field gradients (9 atoms, 2,940 k-points): 1.9 min on 4 vCPUs (Intel Xeon).", "r²SCAN single point with electric field gradients on a coarser k-mesh as a check (9 atoms, 1,600 k-points): 42 s on 4 vCPUs (Intel Xeon).", "r²SCAN single point (9 atoms, 768 k-points): 19 s on 4 vCPUs (AMD EPYC).", "Together these used 12 vCPU-minutes."]}}